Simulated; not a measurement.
{"formula": "La8GaGe5", "space_group": "I-4", "property": "orbital make-up of the electronic states", "method": {"name": "r²SCAN, with Löwdin's projections of the states", "program": "our DFT code", "known_error": "In our tests on 61 crystals, our DFT code and VASP agreed within 0.05 eV on a centre and 1 point on a share nine times in ten, but another choice of orbitals often changes a share by 10 to 60% of itself, and typically moves a centre by 0.1 eV, or by 0.3 for an early metal's d and 0.7 for a metal's p."}, "notes": ["Our DFT code projects the states on free atoms' orbitals, made orthogonal by Löwdin's method, and our own script averages over energy, so counts and shares are approximate.", "A shell's centre is the mean energy of the middle 80% of its filled states, over all its element's atoms, and its marks are the means around their 10% and 90% points. Its count includes its share of the bonds, so a formally empty shell has one too.", "Energies are from the Fermi level, and states are counted down to −12 eV, or −17 for La 5d, Ga 4s, Ga 4p, Ge 4s and Ge 4p. A shell may have gaps between its marks, so its centre is a mean and needn't be a level. Weight in a distant band can pull a mark far out, and the centre too.", "Densities of states are of both spins, and are converged to about 5%, except beside narrow peaks and in dips. Those at the Fermi level are averaged over about 0.1 eV, so beside a steep edge they take in its tail.", "The rest of the states lies in shells that aren't named, such as most elements' outer s, or in no orbital, as between the atoms. Most metals' empty p shells aren't projected on, so their neighbours' counts and shares take in part of that weight.", "The d shell of La is wide enough to take in part of the neighbours' states, so its weight in the filled states and at the Fermi level can be too high.", "The f shell of La is empty in the free atom, so its count is mixed in from other states, and its weight in the filled states and at the Fermi level depends much on the projection."], "caution": "The crystal's structure or ground state is in some doubt; see the notes after the results.", "values": {"filled_shells": {"La 5d": {"electrons_per_atom": 2.0, "centre_eV": -1.62, "lower_mark_eV": -6.2, "upper_mark_eV": -0.3}, "La 4f": {"electrons_per_atom": 0.1, "centre_eV": -0.91, "lower_mark_eV": -3.5, "upper_mark_eV": -0.2}, "Ga 4s": {"electrons_per_atom": 1.3, "centre_eV": -5.48, "lower_mark_eV": -5.6, "upper_mark_eV": -4.6}, "Ga 4p": {"electrons_per_atom": 2.2, "centre_eV": -0.77, "lower_mark_eV": -2.3, "upper_mark_eV": -0.1}, "Ge 4s": {"electrons_per_atom": 1.4, "centre_eV": -7.47, "lower_mark_eV": -7.8, "upper_mark_eV": -6.9}, "Ge 4p": {"electrons_per_atom": 3.0, "centre_eV": -1.3, "lower_mark_eV": -2.3, "upper_mark_eV": -0.5}}, "states_at_the_fermi_level_per_eV_per_atom": 0.55, "mean_states_per_eV_per_atom_in_ranges_from_the_fermi_level": {"−1.5 to 0 eV": 1.11, "−0.3 to 0 eV": 0.79, "0 to 0.3 eV": 0.24, "0 to 1.5 eV": 0.68}, "shares_at_the_fermi_level_percent": {"La 5d": 47, "Ga 4p": 21, "Ge 4p": 20, "La 4f": 7, "Ge 4s": 1, "the rest": 4}, "states_at_the_fermi_level_per_eV_per_atom_of_its_element": {"La 5d": 0.45, "La 4f": 0.065, "Ga 4s": 0.009, "Ga 4p": 1.61, "Ge 4s": 0.011, "Ge 4p": 0.31}}, "structure": {"cell": {"a": 9.385, "c": 9.418}, "sites": [["La", "8g", 0.0666, 0.32, 0.9418], ["La", "8g", 0.0689, 0.1849, 0.3104], ["Ga", "2a", 0, 0, 0], ["Ge", "2c", 0, 0.5, 0.25], ["Ge", "8g", 0.1255, 0.2492, 0.6262]], "relaxed_in": "r²SCAN", "starting_structure": "a calculated one from the Alexandria database"}, "ground_state": {"method": "r²SCAN", "program": "our DFT code", "energy_above_hull_meV_per_atom": 28, "magnetic_order": "ferromagnetic", "kind_of_order_is_decided_in_this_method": false}, "notes_on_the_results": {"notes": ["Within 1.5 eV of the Fermi level the density of states, per eV and atom and averaged over about 0.1 eV, is highest (1.70) at −1.30 eV. It stays above half of that from −1.68 to −0.43 eV, which reaches beyond those 1.5 eV. Within 1.5 eV of the Fermi level it is lowest (0.076) at +0.25 eV.", "The remaining notes are on the crystal's structure and ground state.", "The magnetic order is undecided, since no order with opposed spins was tried. DFT often gives a metal weak moments that the real one lacks, so this one's may not be real."]}, "run_times": {"this_property": ["Our DFT code, r²SCAN single point with density of states (14 atoms, 6×6×6 k-mesh, 10×10×10 k-mesh for the density of states, spin-polarised): 4.5 min on 16 vCPUs (AMD EPYC)."]}}